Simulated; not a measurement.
{"step": "AlCl3* → AlCl2* + Cl*", "face": "RuAl(110)", "about": "Part of a network of reactions for the thermal atomic layer deposition of RuAl on itself. The slab was cut from the crystal at rev-vdW-DF2's lattice (a = 2.993 Å), and is 6.3 Å thick, with its lowest 50% of atoms held and Al and Ru outermost. In rev-vdW-DF2 its surface energy is 42% above that of the lowest face that was tried, (100), at chemical potentials midway between those of the film's equilibria with its two neighbouring solids. In rev-vdW-DF2's tests of this slab with Cl, CO and an adatom, a finer k-mesh than the energies' moved an energy of adsorption by up to 0.007 eV (0.4%), a wider cell (where the site was the same) by 0.01 eV (0.6%), and more held layers by 0.05 eV (2.7%), where the percentages are of those energies' mean size. The clean slab has no moment in rev-vdW-DF2, but r²SCAN+rVV10 has a magnetic state that is 1 meV an atom lower, which isn't used.", "method": "Plane-wave PAW DFT in our DFT code. rev-vdW-DF2 made the structures and vibrations, from starts that learned potentials proposed, and r²SCAN+rVV10, optB88-vdW and RPBE are single points on those structures. optB88-vdW is close kin to rev-vdW-DF2, so their agreement shows little, and RPBE has no dispersion, so it binds large fragments too weakly. A star marks what is adsorbed. Each fragment is alone in its cell on a clean face, where a film that grows is crowded and rough. Energies are electronic, with no zero-point energy unless they say so. The slab is Al32Ru32, with its lowest 32 atoms held, in a cell of 1.01 nm² by 22.5 Å, with a dipole correction. Its k-mesh is 2×2 shifted for structures and 3×3 for energies, which are extrapolated from a Gaussian smearing of 0.2 eV. Each energy had a search for lower electronic states. rev-vdW-DF2's also tested for a magnet, and the other methods have spin only where it found one. Wavenumbers are with the slab held still, so by the reduced mass the stretch of a bond to one of its atoms is too low, by up to about half where that atom is much the lighter. Reactants and products are each at their lowest found, and apart, from runs that aren't among those timed here. For a metal complex that any cycle doses, a whole silane, H2, O2, O3 and N2O, that is only among the forms in which it lands from the gas. Free molecules and solids were relaxed in rev-vdW-DF2 too, in cells and meshes of their own, and each method has one cutoff for them and the slab. Atoms count as bonded within 1.22 times the sum of their covalent radii plus 0.1 Å, and hollows of different stacking aren't told apart.", "search": "The learned potential PET-MAD began 18 scans and 40 guesses with the bonds half made, and refined the lowest, which it also tried at 24 other places. Another learned potential climbed from 32 copies of the lowest tops. DFT tried 2 of the lowest paths, and a lower one may exist. Moves between sites and conformers are taken to be faster than the step. One calculator jumped between all these structures, which is the likely cause of any warning on its trajectory's energy.", "known_errors": ["Against 15 barriers of small molecules on Ru, Rh, Ir and NiAl, derived from measurements (three are those of functionals that match molecular beams, one of them RPBE), the mean absolute error was 0.41 eV (46% of the mean size) in rev-vdW-DF2, 0.50 (55%) in r²SCAN+rVV10, 0.35 (39%) in optB88-vdW and 0.16 (18%) in RPBE. On average rev-vdW-DF2 put the 7 from the gas 0.56 eV (77%) too low, the 5 splittings on the surface 0.29 eV (31%) too low and the 3 recombinations 0.28 eV (22%) too high. In rev-vdW-DF2, 29 differences between them of over 0.2 eV (0.87 on average) were 58% off, and 86% had the right sign. So rev-vdW-DF2 missed our pass mark (0.2 eV and 25%, with differences under 50% off and 85% right in sign). RPBE met it. Trends between faces are barely tested. No measured case had a halogen, a precursor or a large ligand, or was on Mo or a silicide.", "In all 26 whole reactions that were checked against tabulated enthalpies (of metal halides, carbonyls and RuO₄), all four methods put the way from the gaseous precursor to the film too far uphill, by a mean 1.6 to 1.9 eV a molecule (47% to 57% of the mean size). Their spread doesn't show this error, and how it's shared among the steps is unknown.", "A random 162 steps were searched again on PET-MAD alone, about three times as hard and from another seed. In rev-vdW-DF2 its top was over 0.1 eV lower (about 14% of a typical barrier) in 24, and that much higher in 11. Only 10 of the lower ones were converged saddles that lead to the products, and those were at most 0.5 eV lower.", "As a test of the program alone, VASP made r²SCAN+rVV10 single points on the same structures for 1099 steps of smaller fragments without spin. Its barriers differed from our DFT code's by a mean 0.004 eV (0.6% of their mean size), and by at most 0.03."], "outcome": "The top is a saddle that was converged on DFT's forces, with a negative curvature along its mode. DFT relaxations from its two sides gave the structures before and after it. Those could stop at 0.05 eV/Å, so either may be a shelf and no true minimum.", "top_above_the_reactants_eV": {"rev-vdW-DF2": 0.11, "r²SCAN+rVV10": 0.11, "optB88-vdW": 0.12, "RPBE": 0.17, "range": "0.06 eV, 47% of their mean size (0.01 eV without RPBE)"}, "top_above_the_free_molecule_eV": {"rev-vdW-DF2": -2.19, "r²SCAN+rVV10": -2.49, "optB88-vdW": -2.15, "RPBE": -1.04, "range": "1.45 eV, 74% of their mean size (0.34 eV without RPBE)", "signs": "agree"}, "reaction_energy_eV": {"rev-vdW-DF2": 0.0, "r²SCAN+rVV10": 0.04, "optB88-vdW": 0.06, "RPBE": 0.02, "range": "0.06 eV, of values near zero (0.06 eV without RPBE)", "signs": "too near zero to tell"}, "rates": {"about": "By transition-state theory, at kT/h over the highest in free energy of the top and the two sides, with no tunnelling, diffusion or count of equivalent paths. Where two fragments meet, a constant is per site, and is to be multiplied by both coverages. The adsorbate's atoms vibrate harmonically on a rigid slab, with imaginary modes and those under 50 cm⁻¹ raised to that, which understates the entropy of what is loosely bound.", "°C": [200, 300, 400], "forward": {"rev-vdW-DF2_zero_point_change_to_the_top_eV": -0.02, "rev-vdW-DF2_prefactor_over_the_top_at_300_°C_per_s": "4.3e+12", "log10_rate_constant_per_s": {"rev-vdW-DF2": [11.6, 11.8, 11.9], "r²SCAN+rVV10": [11.6, 11.8, 12.0], "optB88-vdW": [11.4, 11.7, 11.8], "RPBE": [10.9, 11.2, 11.5], "range": [0.7, 0.6, 0.5], "range_without_RPBE": [0.2, 0.1, 0.2]}}, "backward": {"rev-vdW-DF2_zero_point_change_to_the_top_eV": -0.01, "rev-vdW-DF2_prefactor_over_the_top_at_300_°C_per_s": "3.2e+12", "log10_rate_constant_per_s": {"rev-vdW-DF2": [11.4, 11.6, 11.8], "r²SCAN+rVV10": [11.9, 12.0, 12.1], "optB88-vdW": [11.9, 12.0, 12.1], "RPBE": [10.9, 11.2, 11.4], "range": [1.0, 0.8, 0.7], "range_without_RPBE": [0.5, 0.4, 0.3]}}, "from_the_gas": {"about": "Of an ideal gas that is trapped at every collision, and then either leaves or takes this step, on 15 sites a nm².", "collisions_per_site_and_s_at_10_Pa": [7000.0, 6400.0, 5900.0], "log10_chance_per_collision": {"rev-vdW-DF2": [0.0, 0.0, 0.0], "r²SCAN+rVV10": [0.0, 0.0, 0.0], "optB88-vdW": [0.0, 0.0, 0.0], "RPBE": [0.0, 0.0, 0.0], "range": [0.0, 0.0, 0.0], "range_without_RPBE": [0.0, 0.0, 0.0]}}}, "in_rev-vdW-DF2": {"apart": {"AlCl3*": "Al to 1 Al and 2 Ru; Cl to 1 Ru (×2)", "AlCl2*": "Al to 2 Al and 2 Ru; Cl to 1 Ru", "Cl*": "Cl to 1 Al and 2 Ru"}, "along_the_path": {"before": {"eV_against_the_top_on_the_structures_mesh": -0.11, "parting_Al1–Cl2_Å": 2.16, "bonded": "Al to 1 Al and 2 Ru; Cl to 1 Ru (×2)"}, "top": {"eV_against_the_top_on_the_structures_mesh": 0.0, "parting_Al1–Cl2_Å": 2.43, "bonded": "Al to 1 Al and 2 Ru; Cl to 1 Al; Cl to 1 Ru"}, "after": {"eV_against_the_top_on_the_structures_mesh": -0.25, "parting_Al1–Cl2_Å": 3.49, "bonded": "Al to 2 Al and 2 Ru; Cl to 1 Al and 2 Ru; Cl to 1 Ru"}}, "at_the_top": {"bonds_to_the_slab_Å": {"Al1–Ru(s)": [2.55, 2.62], "Al1–Al(s)": [2.63], "Cl2–Al(s)": [2.6], "Cl3–Ru(s)": [2.61]}, "own_bonds_Å": {"Al1–Cl2": 2.43, "Al1–Cl3": 2.2, "Al1–Cl4": 2.14}, "bader_charge_e": -0.21, "bader_charges_e": {"Al1": 1.99, "Cl2": -0.74, "Cl3": -0.71, "Cl4": -0.76}, "work_function_eV": {"clean": 4.91, "with_it": 5.22}, "d_band_centre_of_the_bonded_atoms_when_clean_eV": -0.83, "largest_move_of_a_slab_atom_Å": 0.19, "wavenumbers_cm-1": "52i 42 51 63 91 109 124 148 212 250 402 501", "structure_Å": "Al1 0.00 0.00 2.03; Cl2 2.04 -1.31 2.22; Cl3 0.68 1.98 2.71; Cl4 -1.48 -0.97 3.23; Al(s) 1.23 -0.74 -0.18; Ru(s) -1.37 -0.85 0.05; Ru(s) 0.45 1.75 0.12"}}, "doubts": ["Some of these results are doubtful; see the notes after them."], "notes_on_the_results": {"doubts": ["On PET-MAD the molecule broke as it landed in 24 of 112 tries, so it probably also has a faster way to split than this one."]}, "run_times": ["a search for a fragment's poses with the learned potential PET-MAD (68 atoms): 628 s on 16 vCPUs (Intel Xeon).", "a search for a step's saddles with the learned potential PET-MAD (68 atoms): 412 s on 16 vCPUs (Intel Xeon).", "rev-vdW-DF2 search for a saddle and its ends in our DFT code, with the learned potential PET-MAD choosing the steps (68 atoms): 516 s on 16 vCPUs (Intel Xeon).", "rev-vdW-DF2 relaxation of a slab in our DFT code (64 atoms): 22 s on 16 vCPUs (AMD EPYC).", "rev-vdW-DF2 single point on a slab in our DFT code, with a search for lower electronic states, 3 runs (64 to 68 atoms): 40 to 566 s each on 16 vCPUs (AMD EPYC, Intel Xeon).", "r²SCAN+rVV10 single point on a slab in our DFT code, with a search for lower electronic states, 2 runs (64 to 68 atoms): 60 to 85 s each on 16 vCPUs (AMD EPYC).", "optB88-vdW single point on a slab in our DFT code, with a search for lower electronic states, 2 runs (64 to 68 atoms): 61 to 70 s each on 16 vCPUs (AMD EPYC, Intel Xeon).", "RPBE single point on a slab in our DFT code, with a search for lower electronic states, 2 runs (64 to 68 atoms): 22 to 45 s each on 16 vCPUs (Intel Xeon).", "searches for saddles and their ends with a learned potential, and not DFT (68 atoms): 6 s on one shared H100.", "rev-vdW-DF2 force constants of an adsorbate by finite differences in our DFT code (68 atoms): 269 s on 16 vCPUs (AMD EPYC)."]}